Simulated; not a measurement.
{"formula": "BaSbS2F", "space_group": "P4/nmm", "property": "spin–orbit splittings at the band edges", "method": {"name": "r²SCAN with spin–orbit coupling", "program": "dft", "known_error": "In our tests on 11 semiconductors with no atom heavier than tellurium, r²SCAN's split-off energies were typically 5% under the measured ones (in Carrier and Wei, arXiv:cond-mat/0403409), while its gaps are usually too narrow, and its spin splittings have had only one test against measurement (Sakano et al., arXiv:1205.3005)."}, "notes": ["The bands, and so the gap, were made self-consistent with spin–orbit coupling, with no atom moved.", "The crystal has an inversion, which with time reversal keeps every level twofold, so no band's spins are split.", "Coordinates of k are in the reciprocal axes of the conventional cell."], "caution": "The crystal's structure or ground state is in some doubt; see the notes after the results.", "values": {"r²SCAN_gap_without_the_coupling_eV": 0.47, "r²SCAN_gap_with_the_coupling_eV": 0.38, "valence_top_at": "near k = (0.48, 0, 0)", "conduction_bottom_at": "near k = (0.48, 0, 0.02)", "valence_spin_splitting_meV": 0, "valence_spin_splitting_coefficient_α_eV_Å": 0, "conduction_spin_splitting_meV": 0, "conduction_spin_splitting_coefficient_α_eV_Å": 0}, "structure": {"origin_choice": 2, "cell": {"a": 4.101, "c": 14.302}, "sites": [["Ba", "2c", 0.25, 0.25, 0.1139], ["Sb", "2c", 0.25, 0.25, 0.6275], ["S", "2c", 0.25, 0.25, 0.3847], ["S", "2c", 0.25, 0.25, 0.7934], ["F", "2a", 0.75, 0.25, 0]], "relaxed_in": "r²SCAN", "starting_structure": "a calculated one from the Open Quantum Materials Database"}, "ground_state": {"method": "r²SCAN", "program": "dft", "energy_above_hull_meV_per_atom": 96, "magnetic_order": "none"}, "notes_on_the_results": {"notes": ["Without the coupling, neither edge is a threefold level that lies clear of the other bands, so no split-off energy is given.", "The remaining notes are on the crystal's structure and ground state.", "The crystal lies 96 meV per atom above another structure of this formula, one built by analogy with a form of BaSbSe₂F, in space group P-1.", "In r²SCAN, a gap as narrow as this crystal's is often half the real one, or less."]}, "run_times": {"this_property": ["r²SCAN+SOC single point with band energies (10 atoms, 64 k-points, with a search for the band edges over many further k-points): 9 s on 16 vCPUs (AMD EPYC)."]}}